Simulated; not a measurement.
{"formula": "NaBH4", "space_group": "P4_2/nmc", "property": "relaxed structure and ground state", "method": {"name": "PBE+D3", "program": "dft", "in_general": "The crystal is relaxed with density functional theory in a plane-wave PAW code, using PBE+D3, with spin. That is PBE, a GGA functional, with the D3(BJ) correction for dispersion forces. DFT starts from a learned potential's guess (PET-MAD or PET-OMat) where that lies near the starting structure, and from the starting structure too where the guess goes far. A few collinear magnetic orders are tried wherever a moment survives, and the relaxation keeps the starting symmetry unless such an order lowers it. All this is at 0 K, for perfectly ordered crystals, without zero-point energy, spin–orbit coupling or a Hubbard U.", "caveats": ["At room temperature it is cubic, with its BH₄ ions oriented at random. This is the ordered tetragonal form that it takes when cold."]}, "values": {"volume_Å3_per_atom": 8.62, "density_g_per_cm3": 1.21, "formation_energy_eV_per_atom": -0.358, "band_gap_eV": 6.29, "least_direct_gap_eV": 6.34, "magnetic_order": "none"}, "structure": {"origin_choice": 2, "cell": {"a": 4.237, "c": 5.765}, "sites": [["Na", "2a", 0.75, 0.25, 0.75], ["B", "2b", 0.75, 0.25, 0.25], ["H", "8g", 0.25, 0.5137, 0.6285]], "relaxed_in": "PBE+D3", "starting_structure": "a calculated one from the Materials Project", "before_relaxation": {"space_group": "P4_2/nmc", "origin_choice": 2, "cell": {"a": 4.276, "c": 5.799}, "sites": [["Na", "2a", 0.75, 0.25, 0.75], ["B", "2b", 0.75, 0.25, 0.25], ["H", "8g", 0.25, 0.5168, 0.6293]]}}, "notes_on_the_results": {"notes": ["Relaxed NaBH₄: space group P4_2/nmc, 12 atoms in the primitive cell, 8.62 Å³ per atom, 1.21 g/cm³", "Neighbours: Na has 12 H (4 at 2.40 and 8 at 2.50 Å). B has 4 H at 1.22 Å. H has 1 B at 1.22 Å and 3 Na (1 at 2.40 and 2 at 2.50 Å).", "Formation energy: −0.358 eV per atom, from bcc Na (space group Im-3m), α-rhombohedral B (space group R-3m) and H₂ molecules.", "Magnetism: no moments survive from a start with parallel spins.", "Band gap (PBE+D3): 6.29 eV, indirect, from Γ to a point near k = (0, 0, 0.21). At their nearest, the two edges' k-points lie 0.23 Å⁻¹ apart. The least direct gap is 6.34 eV, at a point near k = (0, 0, 0.17). Here k is in the reciprocal axes of the conventional cell."]}, "run_times": {"this_calculation": ["PBE+D3 single point (12 atoms, 96 k-points, spin-polarised): 4 s on 4 vCPUs (AMD EPYC).", "PBE+D3 relaxation, 2 runs (12 atoms): 5 s (96 k-points, 7 steps) and 5 s (392 k-points, 2 steps) on 4 vCPUs (AMD EPYC).", "PBE+D3 single point with band energies, 2 runs (12 atoms, 96 k-points): 3 s (bands at 17 k-points) and 4 s (bands at 79 k-points) on 4 vCPUs (AMD EPYC).", "s-dftd3, D3 dispersion energies at several volumes (12 atoms): 2 s on 4 vCPUs (AMD EPYC).", "Together these used 92 vCPU-seconds."]}}